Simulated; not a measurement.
{"reaction": "WHCl5 → WCl4 + HCl", "what": "Reductive elimination of H–Cl from pentachlorohydridotungsten, in the gas", "about": "Each species is calculated as one uncharged molecule in vacuum, in its lowest form found, whatever its form in a real solid, liquid or vapour. Molecules are chosen to fill series, and some have never been made.", "series": ["Reductive elimination of H–X from WHX5, in the gas"], "method": {"program": "The DFT code, in Gaussian basis sets, with all electrons and scalar relativity (X2C).", "structures": "Shapes, conformers and spins were searched with the learned potential OrbMol-v2. The lowest few of each spin were then relaxed in PBE0-D3(BJ), which also gave the harmonic vibrations. That used x2c-TZVPPall on C and H, and the energies' basis on other atoms.", "energies": "Single points on those structures, each with a search for lower electronic states, in x2c-TZVPPall (quadruple zeta from K on) with added diffuse functions, and with no counterpoise correction. Open shells are unrestricted, and so is a singlet where that lowers it. Each species has the spin that is lowest in ωB97M-V, which is the main method. ωB97M(2) is a double hybrid. Its second-order term can fail badly for a partly filled d shell, above all in the first row.", "CCSD(T)": "On restricted Hartree–Fock orbitals, in x2c-TZVPPall, plus MP2's change on going to x2c-QZVPPall with added diffuse functions. Hf to Hg instead have cc-pwCVTZ-PP and cc-pwCVQZ-PP, with core potentials. The valence is correlated, with any shells just under it, and the rest is frozen. It isn't extrapolated to a complete basis.", "thermal_terms": "An ideal gas at 1 bar, of rigid rotors with PBE0-D3(BJ)'s unscaled harmonic vibrations. The entropy of modes under about 100 cm⁻¹ is damped by Grimme's formula. Only one conformer counts, so entropies and free energies of floppy molecules are rough. All the methods share these terms, and the spin–orbit shift.", "charges_and_bond_orders": "Intrinsic charges and spin populations come from the DFT code's own form of intrinsic atomic orbitals, and bond orders are Wiberg–Mayer indices in similar orbitals.", "spin_orbit_coupling": "Its shift is that of self-consistent two-component PBE0, in a triple-zeta basis with spin–orbit core potentials on heavy atoms. A light degenerate radical has its first-order lowering instead, and a free F, Cl or Br atom has its hydride's shift plus that lowering (an atom's from the DFT code's built-in PBE atom)."}, "check_against_measurements": "This reaction counts as unchecked, as the check had too few cases like it. On 16 measured enthalpies of reductive elimination (of H2, CH4, SiH4 or a halogen, mostly from groups 13 and 14), ωB97M-V is off by a mean of 11 kJ/mol (3.7%), and passes the marks that were set beforehand.", "check_of_the_search": "Of 139 random reactions that were searched again, with 2.5 times the effort and other random starts, 0 of 263 species and 2 of 32 saddles came out over 4 kJ/mol lower. The largest fall in a barrier was 41 kJ/mol (13%). The reaction enthalpies moved by a mean of 0.1 kJ/mol (0.04%). That leaves out 1 whose repeat hadn't ended.", "products_less_reactants": {"enthalpy_at_298_K_kJ_per_mol": {"ωB97M-V": -46.9, "PBE0-D3(BJ)": -18.8, "r²SCAN-D4": 2.1, "ωB97M(2)": -18.6, "CCSD(T)": -27.1}, "agreement": "The 5 values leave its sign open, as at least one is within 4 kJ/mol of zero. They span 49 kJ/mol, or 105% of ωB97M-V's.", "its_parts_kJ_per_mol": {"ωB97M-V electronic energy": -38.0, "spin–orbit shift": -3.5, "PBE0-D3(BJ) zero-point energy": -10.3, "heating to 298 K": 4.9}, "PBE0-D3(BJ)_entropy_at_298_K_J_per_mol_K": 149, "ωB97M-V_Gibbs_energy_at_1_bar_kJ_per_mol": {"298 K": -91, "500 K": -120, "700 K": -148}, "D3(BJ)_dispersion's_part_of_PBE0's_value_kJ_per_mol": 13.1}, "barrier": {"path": "One step, in the reactant's spin, in which a hydrogen moves from the centre to the ligand, which leaves. No other mechanism was searched, and one may be faster. No saddle in the product's spin was searched, nor the crossing to it, so the real rate may be higher or lower by powers of ten.", "no_result": "The learned potential OrbMol-v2 found a saddle point, but neither PBE0-D3(BJ) nor ωB97M-V gave one from it that joins these reactants and products. That doesn't show that there is none."}, "species": [{"species": "WHCl5", "name": "pentachlorohydridotungsten", "formula": "HCl5W", "spin": "singlet", "starts_relaxed": {"by the learned potential": 16, "by DFT, until clearly higher": 3}, "in_PBE0-D3(BJ)": {"bonds_to_the_centre": [{"ligand": "H", "count": 1, "distances_Å": {"W–H": 1.655}, "bond_order": 0.76, "relaxed_force_constant_N_per_m": 264, "ligand's_intrinsic_charge_e": -0.04}, {"ligand": "Cl", "count": 4, "distances_Å": {"W–Cl": 2.29}, "bond_order": 0.92, "relaxed_force_constant_N_per_m": 158, "ligand's_intrinsic_charge_e": -0.24}, {"ligand": "Cl", "count": 1, "distances_Å": {"W–Cl": 2.249}, "bond_order": 1.06, "relaxed_force_constant_N_per_m": 248, "ligand's_intrinsic_charge_e": -0.17}], "angles_degrees": {"Cl–W–Cl": [83, 85, 89, 90, 123, 124, 145, 146], "Cl–W–H": [71, 73, 132, 133]}, "centre's_charge_e": {"intrinsic": 1.23, "Bader": 2.37}, "dipole_moment_D": 0.79, "highest_filled_level_eV": -8.56, "orbital_gap_eV": 3.87, "zero_point_energy_kJ_per_mol": 40.6, "entropy_at_298_K_J_per_mol_K": 416, "strongest_harmonic_infrared_bands_[cm⁻¹,km/mol]": [[159, 18], [357, 88], [384, 114], [392, 106], [793, 10]], "atoms_Å": "W 0.000 0.000 0.000; H -1.458 0.741 0.256; Cl -1.487 -0.976 -1.441; Cl 0.323 2.220 0.162; Cl 1.812 -0.376 1.345; Cl 1.385 -0.077 -1.818; Cl -1.087 -1.224 1.603"}}, {"species": "WCl4", "name": "tungsten tetrachloride", "formula": "Cl4W", "spin": "triplet", "⟨S²⟩_in_ωB97M-V": 2.008, "spins_tried": ["singlet", "triplet"], "electronic_energies_of_other_low_spins_over_this_one_kJ_per_mol": {"broken-symmetry singlet (a mixture of spins, with ⟨S²⟩ = 1.00 in ωB97M-V)": {"ωB97M-V": 29.8, "PBE0-D3(BJ)": 31.6, "r²SCAN-D4": 35.5, "ωB97M(2)": 29.0}}, "starts_relaxed": {"by the learned potential": 22, "by DFT, until clearly higher": 11}, "in_PBE0-D3(BJ)": {"bonds_to_the_centre": [{"ligand": "Cl", "count": 4, "distances_Å": {"W–Cl": 2.237}, "bond_order": 1.03, "relaxed_force_constant_N_per_m": 295, "ligand's_intrinsic_charge_e": -0.28}], "angles_degrees": {"Cl–W–Cl": [109, 110]}, "centre's_charge_e": {"intrinsic": 1.14, "Bader": 1.99}, "centre's_intrinsic_spin_population": 1.68, "dipole_moment_D": 0.01, "highest_filled_level_eV": -6.56, "orbital_gap_eV": 3.63, "zero_point_energy_kJ_per_mol": 12.4, "entropy_at_298_K_J_per_mol_K": 379, "strongest_harmonic_infrared_bands_[cm⁻¹,km/mol]": [[413, 230]], "atoms_Å": "W 0.000 0.000 0.000; Cl 0.535 -2.168 0.118; Cl 0.093 0.672 -2.131; Cl 1.447 1.191 1.221; Cl -2.070 0.304 0.791"}}, {"species": "HCl", "name": "hydrogen chloride", "formula": "HCl", "smiles": "Cl", "spin": "singlet"}], "run_times": ["search over shapes, conformers and spins, with the learned potential OrbMol-v2, 3 runs (2 to 7 atoms): 9 to 26 s each on 4 vCPUs (AMD EPYC).", "PBE0-D3(BJ) relaxations and vibrations, in the DFT code (7 atoms): 373 s on 8 vCPUs (AMD EPYC).", "single points in four functionals, with PBE0's charges and bond orders, in the DFT code (7 atoms): 59 s on 8 vCPUs (AMD EPYC).", "PBE0-D3(BJ) relaxations and vibrations, in the DFT code, 2 runs (2 to 5 atoms): 4 to 3,323 s each on 4 vCPUs (AMD EPYC).", "single points in four functionals, with PBE0's charges and bond orders, in the DFT code, 3 runs (2 to 5 atoms): 8 to 227 s each on 4 vCPUs (AMD EPYC).", "PBE0 single points without and with spin–orbit coupling, in the DFT code, 3 runs (2 to 7 atoms): 3 to 57 s each on 4 vCPUs (AMD EPYC).", "CCSD(T) in a triple-zeta basis, and MP2 in a quadruple-zeta one, in the DFT code, 2 runs (5 to 7 atoms): 63 to 206 s each on 16 vCPUs (AMD EPYC).", "CCSD(T) in a triple-zeta basis, and MP2 in a quadruple-zeta one, in the DFT code (2 atoms): 3 s on 4 vCPUs (AMD EPYC).", "search for the saddle point, with the learned potential OrbMol-v2 (7 atoms): 47 s on 4 vCPUs (AMD EPYC).", "PBE0-D3(BJ) saddle search and vibrations, in the DFT code (7 atoms): 2,736 s on 8 vCPUs (AMD EPYC).", "ωB97M-V saddle search, relaxations and vibrations, in the DFT code (7 atoms): 168 s on 8 vCPUs (AMD EPYC)."]}